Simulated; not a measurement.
{"material": "amorphous Hf₄₉Ti₂₉Al₂₂ oxide", "nominal_atomic_percent": {"Al": 7.61, "Hf": 16.96, "O": 65.4, "Ti": 10.03}, "how_its_cells_were_made": "The learned potential PET-MAD-S 1.6 cooled 6 melts of about 100 atoms (starting temperature 4100 to 4500 K) at 90 to 98 K/ps, with its pressure corrected to DFT's, to 45% of their starting temperature, and then to 300 K in a few ps. VASP, in r²SCAN+rVV10 without spin, then relaxed each glass's atoms and volume at 0 K. Springs kept the hot anions from pairing. So fast a quench leaves more disorder than a real glass has, and the composition may really crystallise or unmix.", "cell": "Number 4 of 6. One cell's values scatter about the glass's.", "atoms_in_the_cell": {"Al": 6, "Hf": 17, "O": 63, "Ti": 10}, "structure": {"method": "A learned potential's quench, last relaxed in r²SCAN+rVV10 by our DFT code.", "cubic_cell_side_angstrom": 10.28, "positions_angstrom": {"Al": [[2.2, 10.27, 0.74], [9.29, 6.06, 6.52], [6.3, 8.86, 3.19], [0.91, 4.78, 8.98], [6.75, 1.75, 2.72], [3.0, 9.78, 3.3]], "Hf": [[10.11, 0.83, 3.32], [5.27, 0.23, 5.76], [8.18, 9.01, 6.17], [2.27, 5.85, 6.25], [0.89, 9.24, 5.85], [8.55, 2.65, 5.53], [5.81, 3.61, 0.11], [0.42, 8.03, 9.01], [5.05, 3.59, 6.31], [3.53, 8.93, 8.17], [8.68, 6.35, 1.28], [4.3, 6.61, 2.63], [0.12, 1.16, 8.41], [8.38, 9.39, 0.74], [2.19, 2.32, 5.41], [1.52, 7.08, 1.45], [3.38, 1.85, 8.93]], "O": [[4.35, 5.87, 7.09], [7.26, 2.72, 1.33], [8.53, 7.07, 5.17], [9.29, 2.74, 7.38], [4.65, 9.65, 3.99], [1.37, 0.0, 2.34], [8.15, 1.71, 3.77], [7.75, 8.08, 2.18], [2.59, 5.22, 2.49], [0.1, 5.82, 2.31], [5.48, 1.55, 9.94], [4.21, 0.51, 7.56], [7.9, 7.38, 9.84], [6.89, 0.02, 7.25], [2.15, 0.16, 4.82], [0.19, 2.1, 4.88], [2.68, 8.03, 2.77], [1.88, 8.62, 0.06], [8.55, 1.55, 9.49], [1.52, 9.53, 7.81], [10.24, 3.39, 9.57], [8.09, 5.54, 7.83], [1.47, 7.47, 5.47], [0.48, 5.3, 7.32], [3.72, 6.38, 4.65], [5.17, 8.28, 1.68], [2.61, 4.58, 8.93], [5.62, 5.41, 9.43], [1.82, 2.0, 7.43], [7.74, 5.31, 2.7], [1.57, 1.24, 9.94], [9.95, 8.03, 1.03], [4.95, 7.76, 9.01], [4.4, 8.59, 6.35], [5.1, 4.87, 1.89], [6.6, 2.26, 5.94], [9.57, 0.17, 6.78], [4.17, 1.88, 5.41], [6.73, 9.75, 9.85], [6.94, 9.57, 4.75], [2.41, 7.11, 8.13], [3.7, 10.14, 9.8], [9.65, 9.67, 9.37], [6.07, 5.11, 5.39], [8.25, 4.56, 0.15], [0.44, 6.16, 9.95], [3.12, 4.02, 5.86], [6.88, 3.12, 8.62], [3.32, 6.52, 0.55], [9.69, 9.52, 4.47], [9.69, 7.8, 7.19], [8.66, 4.6, 5.36], [4.57, 3.23, 8.16], [2.34, 2.85, 3.34], [5.97, 7.17, 3.92], [3.69, 0.3, 1.81], [10.15, 3.04, 2.25], [9.17, 0.8, 1.52], [1.03, 4.82, 4.81], [3.81, 3.04, 0.56], [5.21, 2.51, 3.02], [6.74, 7.6, 6.97], [6.54, 0.11, 2.09]], "Ti": [[9.1, 2.69, 0.84], [7.47, 5.81, 4.35], [3.76, 6.0, 9.16], [1.05, 4.38, 3.15], [8.47, 3.93, 8.61], [5.09, 6.92, 5.74], [6.63, 6.89, 8.66], [3.84, 3.45, 2.33], [6.89, 1.03, 8.81], [5.12, 9.89, 0.79]]}}, "density": {"method": "The volume that VASP's r²SCAN+rVV10 gave after the learned potential's quench.", "known_error": "It was 4% from the measured density (root mean square) in 45 oxide glasses and dense films.", "g_per_cm3": 7.16}, "thermal_conductivity": {"method": "Calculated by the harmonic theory of Allen and Feldman, in r²SCAN+rVV10 without spin, by our plane-wave PAW DFT code. That relaxed the cell's atoms again at its volume, to 0.003 eV/Å, and found its force constants by perturbation theory, at 500 eV and Γ. They were interpolated to 4×4×4 wavevectors, with the long-ranged forces of the Born charges. A mode's diffusivity sums its couplings to the others by the heat flux, and we gave that sum's delta function a Gaussian's standard deviation of 1.3 meV, which is four spacings of the lower half of the modes. The modes have Bose–Einstein statistics, and the structure is frozen at every temperature. Anharmonicity, the long free paths of sound waves, any electrons' heat and a film's interfaces are left out.", "known_error": "It usually reads low, and it failed its check on films. For about 55 bulk oxide glasses at room temperature, it gave a median 0.8 of the measured value, and 0.65 to 1.1 for eight in ten. About a quarter of those were measured as diffusivities, which we multiplied by our own heat capacities. For 19 oxide and nitride films the median was 0.8 too, but that range was 0.5 to 1.6, and it predicted the changes between one laboratory's films no better than assuming none. In–Zn and In–Ga–Zn oxides read 0.45 to 0.75, and no oxide of Hf or Zr could be checked. Other temperatures are nearly unchecked, and the cold values can be much lower still, as Si₃N₄'s was at 100 K.", "at_300_k_w_per_m_k": 0.925, "along_x_y_and_z_at_300_k_w_per_m_k": [1.01, 0.905, 0.86], "by_temperature_w_per_m_k": {"100 K": 0.394, "150 K": 0.584, "200 K": 0.733, "250 K": 0.844, "300 K": 0.925, "400 K": 1.03, "500 K": 1.09, "600 K": 1.12}}, "dielectric_response": {"method": "Perturbation theory in r²SCAN+rVV10 by our DFT code, on a shifted 2×2×2 mesh, with the ions' part from the harmonic modes at Γ. One soft mode can dominate that part in a cell.", "known_error": "These weren't themselves checked against measurements. In 356 oxide cells both constants were a median 2% above those of a method in VASP, whose static constant erred by about 25% against measured oxides. That one was 1.6 to 1.8 times too high for five of nine films with much La or Zr, and only 0.4 to 0.6 of the four highest measured constants, those of Nb₂O₅, SrTa₂O₆, LaLuO₃ and a bismuth borate.", "electronic_dielectric_constant": 4.6, "static_dielectric_constant": 21.1, "mean_born_charges_e": {"Al": 3.18, "Hf": 5.15, "O": -2.44, "Ti": 4.69}}, "run_times": ["r²SCAN+rVV10 relaxation, perturbation theory with a field and Allen–Feldman sums in our DFT code (96 atoms): 432 s on 16 vCPUs (AMD EPYC)."]}